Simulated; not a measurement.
{"formula": "YPt3O6", "space_group": "Cmmm", "property": "magnetic ground state among collinear orders", "method": {"name": "r²SCAN", "program": "dft", "known_error": "On oxides and halides that come out as metals without a U in our tests, it told rightly whether a magnet has a net moment or is an antiferromagnet in 25 of 44, and gave moments to 32 of 38 that have no magnetic order. Its competing phases and elements may have used any of our builds. Put on one zero, their energies agreed within 0.13 meV per atom in nine of ten, but about one magnetic run in fifty ended in another state."}, "notes": ["The moments are spins alone, and a site's is that within a sphere whose radius is about 0.4 of its atom's shortest bond.", "A label such as Pt2 counts that element's sites, in the structure's order.", "The values with spin–orbit coupling rest on a further run, with no atom moved and the spins started along c. All the others leave it out.", "This is the lowest state found from seven collinear starts.", "Without a U, r²SCAN can turn an insulating oxide or halide with moments into a metal.", "r²SCAN can give a metal moments that are too large, or that the real one lacks, and can choose the wrong order."], "caution": "Some of these results are doubtful; see the notes after them.", "values": {"magnetic_order": "ferromagnetic", "kind_of_order_is_decided_in_this_method": false, "net_moment_μB_per_formula_unit": 0.3, "magnetisation_T": 0.028, "site_moments_μB": {"Pt2": 0.07}, "spin_polarisation_at_fermi_level_percent": -25, "with_spin_orbit": {"net_spin_moment_μB_per_formula_unit": 0.09}, "without_it_on_the_same_k_points": {"net_spin_moment_μB_per_formula_unit": 0.47}}, "structure": {"cell": {"a": 7.041, "b": 10.041, "c": 3.477}, "sites": [["Y", "2a", 0, 0, 0], ["Pt", "2b", 0.5, 0, 0], ["Pt", "4f", 0.25, 0.25, 0.5], ["O", "4j", 0, 0.1505, 0.5], ["O", "8p", 0.2107, 0.3683, 0]], "relaxed_in": "r²SCAN", "starting_structure": "a calculated one from the Alexandria database"}, "ground_state": {"method": "r²SCAN", "program": "dft", "energy_above_hull_meV_per_atom": 107}, "notes_on_the_results": {"notes": ["Its moments are too faint for the states to be ranked, so the kind of order isn't decided.", "The polarisation is averaged over about 0.1 eV, and is negative since it favours the minority spin.", "Its states at the Fermi level have no value with spin–orbit coupling, since the ground state and the further runs with it and without it don't all have the same net moment, which may or may not be the coupling's doing."]}}